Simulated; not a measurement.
{"property": "adsorption energy", "adsorbate": "AlMe3", "adsorbate_name": "trimethylaluminium", "adsorbate_formula": "C3H9Al", "surface": "bare Cu(110)", "series": ["Adsorption of the methylaluminium chlorides on bare Cu(110), changing the number of Cl", "Adsorption of compounds of Al on bare Cu(110), changing the ligands", "Adsorption of AlMe3 on bare Cu, changing the face"], "definition": "The energy of the slab with one adsorbate, less those of the relaxed clean slab and the free adsorbate, so that a negative one means binding. It has no zero-point, thermal or spin–orbit term.", "method": "Plane-wave PAW DFT, with a dipole correction and Gaussian smearing of 0.2 eV, extrapolated to none. r²SCAN+rVV10 relaxed the slabs at a cutoff of 570 eV with a shifted 2×2 mesh, and their energies are single points with a shifted 4×4 mesh. rev-vdW-DF2 and vdW-DF2 each relaxed the lowest structure and its references again, with no search of its own (so a looser form may be lower in it) and with the slab scaled to its own lattice, at 510 eV (570 for vdW-DF2). The free adsorbate is in a box, at Γ with 0.01 eV of smearing, relaxed from a conformer that the learned potential OrbMol chose. The DFT code's cutoffs are the middle of a smooth edge, and its single points have its search for lower electronic states. The slab's runs have no spin.", "slab": "The slab was cut from the bulk crystal, with 6 atomic layers. The lowest 2 are held at the bulk's places. Its cell has 72 Cu, and one adsorbate on one side, which is 0.93 per nm².", "search": "The learned potential PET-MAD with D3 and another learned potential proposed poses from 240 starts and 48 further moves. DFT took a few steps in 4 trials, and went on to relax 2. The search was for the whole molecule, and didn't look for its reactions, whose products may lie much lower. Starts were put in contact, so a barrier may lie between the gas and a structure here.", "known_errors": "Against 16 measured energies of NH₃ and small organic molecules on Cu, Ag, Au and Pt, r²SCAN+rVV10 failed our check. It missed them by 0.22 eV on average (31% of their mean), always binding too strongly, and changes between like cases by 0.22 eV (42%). The other methods' errors in the energies were 11% in rev-vdW-DF2, 34% in vdW-DF2 and 55% in RPBE (4 cases). None of those adsorbates had Al. Against the RPA on its own structures, on Cu, Ru, Mo and TiN, r²SCAN+rVV10 bound molecules more strongly by 0.42 eV on average (44%, in 38 cases), and atoms and radicals by 0.45 eV (12%, in 17). rev-vdW-DF2 did so by 21% and 13%. In 70 random cases, two searches that were at least as thorough as this one differed by over 0.05 eV in five (by up to 1.2 eV, or about 50%), and in a sixth only one of them found a minimum with the molecule whole. So a lower structure is missed in a few per cent or more. In 25 cases, 1.3 to 2 times the area moved the energy by 0.02 eV on average (1%), and 0.19 at most. On ten metallic faces two more held layers moved CO's and O's energies by 0.06 eV on average (2%), and by 0.13 at most.", "notes": ["The energies count from a single molecule, but its vapour can be largely dimers or larger clusters, from which it would bind less strongly."], "adsorption_energy_eV": {"r²SCAN+rVV10": -1.88, "rev-vdW-DF2": -1.37, "vdW-DF2": -0.48}, "agreement": "The 3 functionals agree on the sign. They span 1.40 eV, or 74% of r²SCAN+rVV10's value.", "the_same_from_half_of_Al2Me6_eV": {"r²SCAN+rVV10": -1.32, "rev-vdW-DF2": -0.93, "vdW-DF2": -0.26}, "log10_of_the_desorption_rate_per_s": {"about": "Only an estimate, which takes the binding energy for the barrier. Its prefactor of 1e16 per second is assumed, and could be off by two or three powers of ten. Each 0.1 eV of error in the energy is about another, and r²SCAN+rVV10 mostly binds too strongly, so the true rate is probably higher, and may lie outside the range. A reaction may come first.", "150 °C": {"r²SCAN+rVV10": -6, "range_over_the_functionals": [-6, 10]}, "300 °C": {"r²SCAN+rVV10": -1, "range_over_the_functionals": [-1, 12]}}, "in_r²SCAN+rVV10": {"geometry": {"about": "A bond here is a distance within 0.4 Å of the sum of two covalent radii, or 0.3 Å with H.", "binding": "Its Al is bonded to 4 Cu of the surface; 2 of its C are each bonded to 1 Cu of the surface.", "bonds_to_the_surface": {"adsorbate Al (which had bonds to 3 C) to surface Cu": {"ang": [2.4, 2.55, 2.62, 2.64], "bond_index_ICOBI": [0.22, 0.17, 0.28, 0.13]}, "adsorbate C (which had bonds to 1 Al and 3 H) to surface Cu": {"ang": [2.12, 2.26], "bond_index_ICOBI": [0.15, 0.09]}}, "height_of_its_lowest_Al_over_the_outermost_Cu_ang": 1.46, "its_most_changed_bonds_free_and_adsorbed_ang": {"Al–C": [[1.953, 2.129], [1.953, 2.043], [1.953, 2.008]], "C–H": [[1.092, 1.11], [1.095, 1.108], [1.095, 1.102], [1.095, 1.098]]}, "angles_free_and_adsorbed_deg": {"at its bonded Al": [[120.0, 120.0, 120.0], [101.5, 104.2, 109.9]]}, "largest_move_in_the_slab_but_for_H_ang": {"Cu": 0.11}, "shortest_distance_to_its_periodic_images_ang": 5.35}, "parts_of_the_energy_eV": {"straining_the_slab": 0.11, "straining_the_adsorbate": 1.38, "between_its_periodic_images_without_the_slab": 0.0, "joining_the_two_in_those_shapes": -3.37}, "rVV10's_term_within_the_whole_eV": -0.53, "bader_charges_e": {"net_on_the_adsorbate's_atoms": 0.23, "at_its_closest_bonds_before_and_after": {"adsorbate Al (which had bonds to 3 C)": [2.35, 2.29], "adsorbate C (which had bonds to 1 Al and 3 H)": [-0.75, -0.65], "surface Cu": [-0.01, -0.03]}}, "dipole_of_the_free_adsorbate_debye": 0.0, "work_function_clean_and_covered_eV": [4.53, 4.01], "d_band_centre_of_the_clean_site_from_the_fermi_level_eV": {"Cu": -2.44}, "structure": {"about": "In Å, from the slab's nearest atom, with z along the outward normal.", "cell_ang": [[10.07, 0.0, 0.0], [0.0, 10.681, 0.0], [0.0, 0.0, 27.0]], "adsorbate": ["Al 0.94 1.94 1.36", "C 2.65 2.51 2.25", "H 3.36 1.68 2.28", "H 2.39 2.78 3.28", "H 3.24 3.38 1.89", "C -0.49 3.37 2.03", "H -0.54 4.47 1.99", "H 0.03 3.18 2.98", "H -1.50 2.98 2.14", "C 0.23 0.23 2.23", "H -0.22 -0.69 1.82", "H 1.10 -0.13 2.80", "H -0.52 0.61 2.93"], "nearest_atoms_of_the_slab": ["Cu 0.00 0.00 0.00", "Cu 2.51 3.53 -0.04", "Cu -0.09 3.60 -0.04", "Cu -2.59 3.57 -0.14", "Cu 1.23 1.79 -1.24", "Cu 5.02 3.57 -0.13", "Cu 2.52 0.00 -0.15", "Cu -2.56 -0.01 -0.12", "Cu 5.01 -0.01 -0.11", "Cu -1.28 -1.77 -1.24", "Cu -0.02 7.11 -0.12", "Cu -1.29 1.77 -1.26", "Cu -1.30 5.36 -1.27", "Cu 3.77 1.78 -1.28", "Cu 1.24 -1.79 -1.26", "Cu 3.74 5.34 -1.23", "Cu 1.24 5.33 -1.24"]}}, "as_the_other_functionals_relaxed_it": {"rev-vdW-DF2": {"lattice_longer_by_percent": 1.3, "binding": "Its Al is bonded to 5 Cu of the surface; 2 of its C are each bonded to 1 Cu of the surface.", "bond_from_its_Al_to_Cu_ang": 2.48}, "vdW-DF2": {"lattice_longer_by_percent": 5.4, "binding": "Its Al is near enough to the surface's Cu for a long or partial bond.", "distance_from_its_Al_to_Cu_ang": 2.99}}, "orbital_levels_from_the_vacuum_eV": {"about": "An empty level within 1.2 eV of the vacuum is left out.", "r²SCAN+rVV10": {"free_adsorbate": {"highest_filled": -6.51}}}, "runs_below": "They are those on the slab with its adsorbate, and any that ran out of memory. The references' had like inputs, and are left out with their warnings. The first steps were stopped after six on purpose, which the DFT code can call a failure.", "run_times": ["relaxations with a learned potential, and not DFT (85 atoms): 51 s on one shared H100.", "search for poses with the learned potential PET-MAD-S 1.6.0 and D3 (85 atoms): 1,071 s on 16 vCPUs (Intel Xeon).", "r²SCAN+rVV10 first steps from several poses in the DFT code (85 atoms): 1,002 s on 8 vCPUs (AMD EPYC).", "r²SCAN+rVV10 relaxation, 2 runs (85 atoms): 208 to 483 s each on 8 vCPUs (AMD EPYC, Intel Xeon).", "r²SCAN+rVV10 single point (85 atoms): 496 s on 16 vCPUs (AMD EPYC).", "rev-vdW-DF2 relaxation (85 atoms): 416 s on 8 vCPUs (AMD EPYC).", "rev-vdW-DF2 single point (85 atoms): 230 s on 16 vCPUs (Intel Xeon).", "vdW-DF2 relaxation (85 atoms): 1,901 s on 8 vCPUs (Intel Xeon).", "vdW-DF2 single point (85 atoms): 255 s on 16 vCPUs (Intel Xeon).", "run in the DFT code that needed more memory: 50 s on 8 vCPUs (AMD EPYC)."]}